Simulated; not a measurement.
{"formula": "SrTa2V2O11", "space_group": "Cm", "property": "band gap", "method": {"name": "HSE06, without phonons or spin–orbit coupling, but for the values that name the coupling", "program": "dft", "known_error": "In our tests on 35 oxides of early transition metals to which it gave over 4 eV, HSE06's gap was always wider than the measured one, mostly an edge of absorption, by 1.0 eV on average."}, "notes": ["The change that spin–orbit coupling makes to the gap is from HSE06 made self-consistent with it."], "values": {"band_gap_eV": 4.22, "gap_type": "direct", "valence_top_at": "Γ", "conduction_bottom_at": "Γ", "least_direct_gap_eV": 4.22, "band_gap_with_spin_orbit_eV": 4.15, "least_direct_gap_with_spin_orbit_eV": 4.15}, "structure": {"cell": {"a": 9.527, "b": 5.549, "c": 9.515, "beta": 109.22}, "sites": [["Sr", "2a", 0, 0, 0], ["Ta", "2a", 0.0858, 0, 0.3892], ["Ta", "2a", 0.8266, 0, 0.6119], ["V", "2a", 0.3655, 0, 0.1852], ["V", "2a", 0.5732, 0, 0.8155], ["O", "2a", 0.2313, 0, 0.2701], ["O", "2a", 0.2725, 0, 1.0066], ["O", "2a", 0.5996, 0, -0.0059], ["O", "2a", 0.746, 0, 0.7882], ["O", "2a", 0.9288, 0, 0.4705], ["O", "4b", 0.1932, 0.2504, 0.5154], ["O", "4b", 0.4742, 0.2597, 0.2267], ["O", "4b", 0.4739, 0.2594, 0.7453]], "relaxed_in": "r²SCAN", "starting_structure": "a calculated one from the Open Quantum Materials Database"}, "ground_state": {"method": "r²SCAN", "program": "dft", "energy_above_hull_meV_per_atom": 0, "band_gap_eV": 3.17, "band_gap_with_spin_orbit_eV": 3.1, "magnetic_order": "none"}, "run_times": {"this_property": ["HSE06 single point with band energies (16 atoms, 24 k-points, bands at 1 k-point): 49 s on 16 vCPUs (AMD EPYC).", "HSE06 single point (16 atoms, 18 k-points): 24 s on 16 vCPUs (Intel Xeon).", "HSE06+SOC single point (16 atoms, 18 k-points): 3.3 min on 16 vCPUs (Intel Xeon).", "Together these used 72 vCPU-minutes."]}}